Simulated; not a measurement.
{"formula": "Y6TeO12", "space_group": "R-3", "property": "point defect", "of": {"defect": "Fe on Te's site"}, "method": {"name": "r²SCAN supercell at one k-point, searched from several starting structures in PBEsol, corrected for its size, and set against HSE06's band edges", "program": "VASP 6.6.1, with our DFT code for the band edges and the permittivity, and pydefect 0.10.1 for the correction", "known_error": "Twenty-nine levels of Ti to Cu, nearly all in tetrahedral semiconductors, were 0.2 eV from measured ones on average, but both in gaps of over 3.5 eV were 0.8 too high; formation energies were 0.5 eV off for Schottky and Frenkel pairs, nearly all in halides, and a like calculation of neutral oxygen vacancies was 0.8 eV off."}, "notes": ["Charges from 0 to −5 were calculated, in a supercell of 76 atoms whose images lie 9.8 Å apart. There, at one mean-value k-point, away from Γ, VASP relaxed 25 defect structures with PBEsol, and then, with r²SCAN, the best at each charge that the defect held. A relaxation stops, often at its first step in the second functional, once it is predicted to gain under 4 meV more in the first or 8 meV in the second, and that gain is counted. One that runs out of steps may have up to 50 meV left. The size correction (after Kumagai and Oba) uses a static permittivity of 13.5 to 14.3 by axis.", "Only the nearest neighbours are listed, so longer bonds may be left out.", "The remaining notes are on the crystal's structure and ground state.", "The gap in r²SCAN is typically 20 to 30% too narrow, by our tests."], "caution": "Some of these results are doubtful; see the notes after them.", "values": {"stable_charges": null, "transition_levels": null}, "structure": {"cell": {"a": 9.784, "c": 9.333}, "sites": [["Y", "18f", 0.0415, 0.2532, 0.6441], ["Te", "3a", 0, 0, 0], ["O", "18f", 0.0318, 0.2241, 0.4011], ["O", "18f", 0.0408, 0.185, 0.8888]], "relaxed_in": "r²SCAN", "starting_structure": "a calculated one from the Materials Project"}, "ground_state": {"method": "r²SCAN", "program": "our DFT code", "energy_above_hull_meV_per_atom": 0, "magnetic_order": "none"}, "notes_on_the_results": {"notes": ["The band edges are HSE06's, by our DFT code, 4.7 eV apart. Aligned by the mean electrostatic potential, HSE06's valence-band top lies 0.77 eV below r²SCAN's, and its conduction-band bottom 0.33 eV above r²SCAN's, whose gap is 3.64 eV with the supercell's settings. These values leave out spin–orbit coupling, which hardly changes the ground state's gap. Unless it is said below, a deep level stays put while those edges move, so its depth changes by that edge's shift.", "The defect's levels aren't settled, since at a charge of −2 and −3 a run didn't finish or didn't settle.", "The study goes on without counting those runs of the defect, so none of the numbers below is settled. That leaves no calculated state at a charge of −2, though one there may be stable. It may lie far lower, so any formation energy below may be far too high, and any charge beyond those that were calculated is a guess. As the Fermi level rises through the gap, the defect's charge goes from 0 to −1, then −3, then −5. (0/−1) lies 0.30 eV above the valence-band top and 4.45 eV below the conduction-band bottom. (−1/−3) isn't settled: at a charge of −2, a state that holds its hole may be missing. Whatever that state's energy, the charges −1 and −3 cross 2.61 eV above the valence-band top and 2.14 eV below the conduction-band bottom. The charge of −1 may not be stable at all, since the state at a charge of −2 may lie lower. (−3/−5) lies 3.52 eV above the valence-band top and 1.23 eV below the conduction-band bottom. It takes more than one electron at once (negative U), and there the charge −4 lies 0.55 eV higher. At a charge of 0 the hole has a wide orbital made of the band's own states, so that hole's energy is counted from the valence-band top, and moves with it from r²SCAN to HSE06.", "At a charge of −3, with five unpaired electrons and 85% of the atoms' spin on one Fe, it has 6 O at 2.06 to 2.09 Å, where Te had 6 O at 1.95 Å. At a charge of −5, with five unpaired electrons and 85% of the atoms' spin on one Fe, it has 6 O at 2.08 to 2.10 Å, where Te had 6 O at 1.95 Å. At a charge of −1, with three unpaired electrons and 94% of the atoms' spin on one Fe, it has 6 O at 1.91 Å, where Te had 6 O at 1.95 Å. At a charge of 0, with two unpaired electrons and 73% of the atoms' spin on one Fe, it has 6 O at 1.92 Å, where Te had 6 O at 1.95 Å.", "Formation energy, not settled: 1.66 eV with the Fermi level in mid-gap (3.73 eV at the valence-band top and −7.46 eV at the conduction-band bottom), under the conditions of growth that favour the defect most, with chemical potentials, counted from the elements at 0 K, of −2.73 eV for Fe and −3.25 eV for Te, in equilibrium with O₂ gas at 1000 K and 1 bar, solid Y₂O₃ from the Materials Project and solid YFeO₃ from the Materials Project. Where the energy is below zero, the defect would form until it had moved the Fermi level.", "At a charge of 0 the defect can capture an electron from the conduction-band bottom, which frees 4.45 eV. Its luminescence isn't settled, since its levels aren't, so these numbers are only for information. The atoms then move, by 2.5 amu^½ Å in mass-weighted distance, and give 0.92 eV to phonons, so the emission peaks at 3.53 eV. Of that relaxation, 0.31 eV is the correction for the cell's size, mostly for the ions' polarisation beyond it. The motion and its forces are only those within the cell. By the forces that set off that motion, the phonons' mean energy is 50 meV, and so the Huang–Rhys factor is 19. That makes the band 0.50 eV wide at half its height in the cold, and 0.58 eV at 300 K. The two states' parabolas cross 3.4 eV up, which is the classical barrier to capture without light. Any error in HSE06's gap passes into these energies.", "At a charge of −2, −3, −4 and −5 at least one starting structure didn't settle, or rearranged the whole cell, and is left out. Where Fe has a partly filled d or f shell, its levels are less sure, since r²SCAN misplaces such a shell. No run was made at a positive charge, since the search stops where PBEsol shows no level of the defect's own for more holes, so such a state isn't ruled out. At a charge of −5 the correction for the cell's size is 2.4 eV. It takes the charge as a point, and hasn't been tested here at so high a charge, so what rests on that state is less sure than usual."]}, "run_times": {"this_property": ["Our DFT code, r²SCAN single point (19 atoms, 54 k-points): 10 s on 4 vCPUs (AMD EPYC).", "Our DFT code, HSE06 single point with band energies (19 atoms, 3×3×3 k-mesh, bands at 1 k-point): 40 s on 16 vCPUs (AMD EPYC).", "Our DFT code, r²SCAN single point with band energies (19 atoms, 100 k-points, bands at 4 k-points): 16 s on 4 vCPUs (AMD EPYC).", "Our DFT code, r²SCAN DFPT Γ-point phonons, permittivity and Born charges with their ground state (19 atoms, 54 k-points, further k-points of its own for the field's response): 41 s on 16 vCPUs (AMD EPYC).", "pydefect, finite-size charge corrections, 17 runs: 2 to 3 s each on 4 vCPUs (AMD EPYC), summing to 42 s.", "Its runs, timed or not, include those on the perfect crystal, and any on an element, but not those behind its hull of competing phases."]}}